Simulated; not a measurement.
{"formula": "Ba6AuIn", "space_group": "R-3", "property": "orbital make-up of the electronic states", "method": {"name": "r²SCAN, with Löwdin's projections of the states", "program": "our DFT code", "known_error": "In our tests on 61 crystals, our DFT code and VASP agreed within 0.05 eV on a centre and 1 point on a share nine times in ten, but another choice of orbitals often changes a share by 10 to 60% of itself, and typically moves a centre by 0.1 eV, or by 0.3 for an early metal's d and 0.7 for a metal's p."}, "notes": ["Our DFT code projects the states on free atoms' orbitals, made orthogonal by Löwdin's method, and our own script averages over energy, so counts and shares are approximate.", "A shell's centre is the mean energy of the middle 80% of its filled states, over all its element's atoms, and its marks are the means around their 10% and 90% points. Its count includes its share of the bonds, so a formally empty shell has one too.", "Energies are from the Fermi level, and states are counted down to −12 eV, or −17 for Ba 5p, In 5s and In 5p. A shell may have gaps between its marks, so its centre is a mean and needn't be a level. Weight in a distant band can pull a mark far out, and the centre too.", "These states are calculated without spin–orbit coupling, which would split Au 5d, Ba 5p and In 5p."], "caution": "The crystal's structure or ground state is in some doubt; see the notes after the results.", "structure": {"cell": {"a": 8.326, "c": 23.15}, "sites": [["Ba", "18f", 0.0058, 0.3526, 0.584], ["Au", "3a", 0, 0, 0], ["In", "3b", 0, 0, 0.5]], "relaxed_in": "r²SCAN", "starting_structure": "a calculated one from the Alexandria database"}, "values": {"filled_shells": {"Ba 5p": {"electrons_per_atom": 6.0, "centre_eV": -14.74, "lower_mark_eV": -14.9, "upper_mark_eV": -14.6}, "Au 5d": {"electrons_per_atom": 9.8, "centre_eV": -4.85, "lower_mark_eV": -4.9, "upper_mark_eV": -4.8}, "In 5s": {"electrons_per_atom": 1.8, "centre_eV": -5.07, "lower_mark_eV": -5.5, "upper_mark_eV": -2.8}, "In 5p": {"electrons_per_atom": 3.3, "centre_eV": -0.93, "lower_mark_eV": -3.1, "upper_mark_eV": -0.3}}, "shares_at_the_fermi_level_percent": null}, "ground_state": {"method": "r²SCAN", "program": "our DFT code", "energy_above_hull_meV_per_atom": 89, "magnetic_order": "antiferromagnetic"}, "notes_on_the_results": {"notes": ["A run for this analysis departs from the ground state's: a moment differs by 0.35 μB. So one of the two isn't converged, or they are in different states. For that reason its figures, which follow, don't count as the crystal's values. States at the Fermi level, per eV and per atom of each element: Ba 5d 0.830, Au 5d 0.017, In 5s 0.031 and In 5p 0.960. So the states there are 69% Ba 5d, 13% In 5p and 17% in other orbitals. The d shell of Ba is wide enough to take in part of its neighbours' states, so its share can be too high. All the states, of both spins, per eV and atom: 0.902 at the Fermi level. Below it they average 1.134 over 0.3 eV and 0.853 over 1.5 eV, and above it 1.517 and 1.665. Within 1.5 eV of the Fermi level, and averaged over about 0.1 eV, that density is highest (2.47) at +0.50 eV, and stays above half of that from +0.08 to +1.13 eV. It is lowest (0.57) at −0.80 eV.", "The remaining notes are on the crystal's structure and ground state.", "Only some starts reach its moments, and DFT often gives such a metal moments that the real one lacks, so this one's may not be real."]}, "run_times": {"this_property": ["Our DFT code, r²SCAN single point with density of states, 6 runs (16 atoms, 9×9×9 k-mesh for the density of states, spin-polarised): from 6.6 min to 16 min (both of those: 5×5×5 k-mesh) on 16 vCPUs, summing to 64 min.", "Of these, the runs added for the analysis of the shells (methods run: r²SCAN) used 6.0 vCPU-hours.", "Of these, the runs added for the analysis of the Fermi level (methods run: r²SCAN) used 11 vCPU-hours.", "A calculation may also rest on runs that weren't added for it."]}}